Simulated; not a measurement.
{"material": "amorphous SiO₂/largely crystalline HfO₂ with an oxide layer of 50% Mg and 50% Sc, at 10.9×10¹⁴ cations/cm²", "family": "thinner and thicker dipole layers between amorphous silica and largely crystalline hafnia", "design": {"dopant": "Sc", "codopant": "Mg", "share": 50, "cations": 12}, "added_cations_1e14_per_cm2": {"Mg": 5.44, "Sc": 5.44}, "method": "Learned potentials made this structure. NEP89 quenched the two films, and PET-MAD relaxed them, and then, with every mass set to 25 u, melted the middle of the stack at 5000 K, held it at 3200 K for 4.5 ps, cooled it to 1400 K in 9 ps and then to 100 K, and relaxed it. r²SCAN at 500 eV (PAW, Γ point, dipole correction) then relaxed it for up to 12 steps, towards 0.12 eV/Å. Atoms tagged 0 stayed where the potentials put them, and those tagged 2 moved as one body. The undoped stacks' and crystalline oxides' values were calculated beforehand in the DFT code, with the same PAW files. A threshold shift is the vacuum step of a blank, which is the same stack with a layer of HfO₂, less this stack's. The blank's layer has as many cations as this one. What HSE06 adds to the blank is taken from a blank with eight. No cell was tested for whether bonds still join the silica to the hafnia.", "check_against_measurements": "At this dose the method failed its check. With La, Al and Y, mean shifts from the blank were 0.37 V off, where predicting no shift gives 0.29, though the three came out in the measured order. From the stack with no layer, which wasn't the check's zero, they were 0.20 V off. The measured values were interpolated or scaled from other doses, and the other elements and quantities are unchecked at this one. Measured with Mg alone, in other stacks: −0.2 V (Ritzenthaler et al., ICICDT 2015) and −0.5 V (Sato et al., VLSI Symposium 2008), both at unknown doses. Measured with Sc alone, in other stacks: −0.05 V for a whole film of its oxide, with fixed charge taken out (Adachi et al., ECS Transactions 11(4), 157, 2007).", "limits": "There is no silicon channel, gate metal or fixed charge, and the layer was put at the interface by hand. The potentials have no explicit long-range electrostatics. PET-MAD's energies favour large dipoles more than r²SCAN's do, so it probably exaggerates differences between layers. The slab's free faces can set its gap. The melt's height is fixed by an assumed volume for each oxide, which the added thickness mostly repeats.", "note": "This is one small glass. Its step scatters from glass to glass by 0.6 to 1.2 V, depending on the layer, so only the mean of many is a prediction. A state's shares are as the DFT code divides it among the atoms, and another division would give other shares.", "zero_of_the_shifts": "The blank only adds HfO₂ to HfO₂, which should shift nothing, yet its vacuum step lies 0.41 ± 0.05 V from that of the stack with no layer, for an unknown cause. So the zero of these shifts is unsure by about that much, and those from the blank were mostly more negative than the measured ones.", "threshold_shift_of_all_cells_V": {"mean": -0.558, "standard_error": 0.078, "cells": 127, "mean_from_the_stack_with_no_layer": -0.146}, "r2SCAN": {"vacuum_step_hafnia_less_silica_eV": -0.436, "slab_gap_eV": 4.292, "highest_filled_state_shares": {"O": 0.95, "Si": 0.0, "Hf": 0.04, "Mg": 0.0, "Sc": 0.0}, "lowest_empty_state_shares": {"O": 0.43, "Si": 0.04, "Hf": 0.27, "Mg": 0.03, "Sc": 0.23}, "threshold_shift_V": -0.264, "largest_force_left_eV_per_angstrom": 0.075, "dopants": {"Mg": {"effective_coordination_number": 4.06, "oxygen_bond_angstrom": 2.014, "share_of_its_oxygens_on_Si": 0.42, "share_of_its_oxygens_on_Hf": 0.58}, "Sc": {"effective_coordination_number": 4.48, "oxygen_bond_angstrom": 2.056, "share_of_its_oxygens_on_Si": 0.39, "share_of_its_oxygens_on_Hf": 0.65}}, "Si_O_Si_bridges": 41, "oxygens_on_one_Si": 14, "O_O_bonds": 0}, "structure_from_the_learned_potentials": {"cell_angstrom": [10.5, 10.5, 30.0], "elements": "O O O O O O Si Si O Si Si O Si Si O O O Si O O O O O Si O Si O O O O O O Si O O Si Si Si O Si O O O O Si O O O Si O O Si Si Si O Si O O O Si O Si O O O Si O O O Si O O O Hf O Hf O O Hf O O O O O Hf Hf O O O O O O Hf O Hf O O O O Hf O O O O O O Hf Hf Hf Hf O O Hf O O O Hf Hf O O O Hf O O O Hf Hf Hf O Hf O O O Hf Hf O O Hf O O O O O Hf O O Mg Sc O Mg Mg O Sc O O O O Sc O O Mg Sc O O Sc O O O Mg Mg Sc", "tags": "010010110101110000001111100001100101110110010101000011100010001111111111211221122212122212112112111122211112121122222122212122222121121112112111111111111111111111111111111", "positions_angstrom": [[6.141, 8.973, 7.739], [10.347, 4.184, 11.886], [9.391, 1.949, 9.499], [10.166, 5.298, 6.693], [1.221, 7.706, 10.205], [6.963, 2.756, 8.851], [8.327, 3.209, 9.669], [9.286, 0.39, 12.97], [1.742, 6.793, 5.921], [4.236, 10.352, 10.892], [8.683, 5.002, 7.299], [5.741, 1.856, 13.896], [9.172, 3.299, 12.567], [6.515, 0.694, 14.644], [5.403, 3.307, 6.894], [3.148, 7.397, 8.098], [1.824, 9.548, 8.422], [3.17, 6.574, 6.693], [3.683, 3.306, 8.871], [4.172, 9.455, 9.488], [5.434, 9.742, 11.762], [9.943, 1.871, 12.714], [7.684, 7.347, 13.13], [3.694, 2.852, 10.379], [3.806, 6.693, 10.552], [0.199, 6.823, 6.443], [8.494, 9.266, 7.015], [4.538, 7.1, 5.964], [6.724, 8.22, 5.444], [1.314, 3.276, 15.771], [1.916, 3.204, 13.225], [7.877, 6.436, 7.078], [0.592, 8.653, 9.009], [4.427, 1.448, 10.542], [10.077, 9.801, 9.492], [9.018, 0.388, 9.96], [2.28, 6.862, 11.088], [8.827, 7.454, 14.278], [7.638, 0.006, 9.253], [6.324, 6.491, 12.802], [5.008, 7.292, 13.186], [3.407, 5.007, 6.944], [8.854, 4.558, 8.872], [2.128, 2.772, 10.846], [5.357, 8.448, 6.382], [1.92, 5.31, 11.306], [4.016, 9.436, 6.724], [6.714, 2.576, 19.748], [8.147, 7.855, 6.233], [7.968, 3.675, 6.613], [6.979, 1.038, 6.906], [7.304, 10.127, 7.726], [2.189, 4.054, 14.648], [4.994, 5.596, 10.384], [9.042, 8.782, 15.197], [4.506, 4.257, 7.86], [0.11, 7.644, 7.845], [5.345, 5.358, 8.774], [6.328, 5.067, 13.591], [3.329, 9.028, 8.172], [9.567, 7.525, 5.465], [6.842, 2.643, 7.241], [8.07, 3.341, 11.311], [1.662, 5.544, 14.314], [3.015, 10.322, 12.031], [1.321, 7.061, 13.865], [4.538, 4.092, 11.155], [3.425, 9.092, 17.107], [6.284, 6.096, 11.19], [1.413, 3.889, 11.797], [2.235, 7.517, 12.584], [0.15, 10.177, 13.494], [10.364, 3.624, 24.555], [3.432, 9.304, 19.223], [10.206, 9.075, 17.334], [10.362, 10.314, 23.029], [5.112, 9.196, 22.742], [6.866, 5.339, 20.854], [5.141, 6.523, 20.356], [5.112, 6.474, 22.543], [5.113, 3.944, 22.733], [6.86, 3.625, 24.552], [3.78, 2.794, 17.412], [8.612, 9.199, 22.736], [5.188, 1.511, 20.439], [6.862, 5.063, 23.023], [10.365, 6.43, 24.494], [10.36, 1.181, 24.506], [1.477, 5.295, 19.233], [1.611, 9.194, 22.738], [8.63, 5.785, 18.67], [3.457, 5.302, 20.827], [1.611, 7.722, 24.126], [3.282, 0.082, 20.882], [2.351, 7.19, 16.907], [8.613, 3.949, 22.74], [2.158, 0.64, 15.238], [7.046, 0.946, 16.167], [5.113, 5.091, 18.778], [6.744, 9.413, 19.308], [5.12, 1.223, 22.545], [8.612, 6.477, 22.54], [3.359, 8.87, 24.556], [9.072, 3.432, 17.696], [10.184, 5.27, 20.924], [10.111, 0.979, 16.216], [2.215, 1.731, 16.994], [1.612, 2.475, 24.131], [8.597, 6.608, 20.52], [5.112, 7.723, 24.129], [10.19, 2.566, 20.382], [10.219, 7.793, 20.222], [10.364, 5.061, 23.023], [3.363, 6.428, 24.498], [1.617, 6.471, 22.54], [10.36, 8.872, 24.553], [3.362, 10.308, 23.028], [8.548, 10.34, 16.883], [6.861, 6.431, 24.497], [6.862, 8.872, 24.555], [8.613, 1.229, 22.545], [3.194, 4.172, 18.998], [1.614, 3.942, 22.736], [6.557, 4.285, 16.607], [3.363, 3.622, 24.553], [3.363, 5.06, 23.023], [8.611, 7.727, 24.125], [5.114, 2.477, 24.127], [3.365, 1.18, 24.498], [1.513, 1.452, 20.386], [1.608, 1.222, 22.548], [5.113, 0.12, 18.945], [5.118, 8.044, 18.824], [6.862, 10.314, 23.03], [10.311, 4.085, 19.132], [0.11, 0.041, 20.83], [3.404, 7.82, 20.679], [8.613, 2.476, 24.132], [7.003, 7.872, 20.509], [3.446, 2.581, 20.292], [6.867, 1.182, 24.505], [1.428, 2.876, 18.586], [4.48, 6.897, 16.062], [1.567, 6.822, 20.472], [10.251, 7.152, 13.525], [8.843, 3.63, 14.117], [1.794, 0.903, 13.232], [5.261, 8.567, 16.584], [0.495, 6.485, 16.811], [0.158, 9.436, 19.191], [8.577, 1.332, 20.507], [3.796, 4.047, 14.742], [0.604, 9.808, 15.468], [1.883, 0.341, 18.63], [6.803, 0.149, 20.949], [2.923, 5.302, 17.251], [1.848, 8.008, 18.76], [7.109, 4.141, 18.489], [7.276, 8.724, 17.393], [1.802, 8.085, 15.034], [5.144, 3.55, 13.335], [4.69, 4.916, 16.424], [8.474, 6.347, 15.419], [8.464, 0.061, 18.871], [4.407, 9.105, 13.272], [8.785, 0.019, 11.496], [5.594, 9.794, 14.803], [7.976, 0.4, 13.886], [7.546, 4.718, 15.038], [9.794, 2.89, 15.912], [9.288, 7.19, 17.106]]}, "structure_after_r2SCAN": {"cell_angstrom": [10.5, 10.5, 30.0], "elements": "O O O O O O Si Si O Si Si O Si Si O O O Si O O O O O Si O Si O O O O O O Si O O Si Si Si O Si O O O O Si O O O Si O O Si Si Si O Si O O O Si O Si O O O Si O O O Si O O O Hf O Hf O O Hf O O O O O Hf Hf O O O O O O Hf O Hf O O O O Hf O O O O O O Hf Hf Hf Hf O O Hf O O O Hf Hf O O O Hf O O O Hf Hf Hf O Hf O O O Hf Hf O O Hf O O O O O Hf O O Mg Sc O Mg Mg O Sc O O O O Sc O O Mg Sc O O Sc O O O Mg Mg Sc", "tags": "010010110101110000001111100001100101110110010101000011100010001111111111211221122212122212112112111122211112121122222122212122222121121112112111111111111111111111111111111", "positions_angstrom": [[6.141, 8.973, 7.739], [10.367, 4.242, 11.765], [9.391, 1.949, 9.499], [10.166, 5.298, 6.693], [1.235, 7.697, 10.17], [6.963, 2.756, 8.851], [8.329, 3.21, 9.661], [9.332, 0.476, 12.932], [1.742, 6.793, 5.921], [4.274, 10.377, 10.87], [8.683, 5.002, 7.299], [5.774, 1.956, 13.781], [9.204, 3.377, 12.496], [6.534, 0.809, 14.558], [5.403, 3.307, 6.894], [3.148, 7.397, 8.098], [1.824, 9.548, 8.422], [3.17, 6.574, 6.693], [3.683, 3.306, 8.871], [4.172, 9.455, 9.488], [5.464, 9.756, 11.73], [9.968, 1.95, 12.603], [7.744, 7.452, 13.016], [3.737, 2.861, 10.379], [3.856, 6.726, 10.51], [0.199, 6.823, 6.443], [8.494, 9.266, 7.015], [4.538, 7.1, 5.964], [6.724, 8.22, 5.444], [1.394, 3.422, 15.712], [1.914, 3.318, 13.184], [7.877, 6.436, 7.078], [0.592, 8.653, 9.009], [4.488, 1.466, 10.51], [10.077, 9.801, 9.492], [9.018, 0.389, 9.96], [2.328, 6.873, 11.024], [8.895, 7.576, 14.154], [7.638, 0.006, 9.253], [6.396, 6.569, 12.73], [5.066, 7.339, 13.117], [3.407, 5.007, 6.944], [8.854, 4.558, 8.872], [2.174, 2.758, 10.856], [5.357, 8.448, 6.382], [1.975, 5.315, 11.189], [4.016, 9.436, 6.724], [6.771, 2.773, 19.601], [8.147, 7.855, 6.233], [7.968, 3.675, 6.613], [6.979, 1.038, 6.906], [7.304, 10.127, 7.726], [2.244, 4.194, 14.572], [5.03, 5.621, 10.371], [9.114, 8.911, 15.052], [4.506, 4.257, 7.86], [0.11, 7.644, 7.845], [5.345, 5.358, 8.774], [6.418, 5.156, 13.535], [3.329, 9.028, 8.172], [9.567, 7.525, 5.465], [6.842, 2.643, 7.241], [8.064, 3.387, 11.284], [1.702, 5.672, 14.238], [3.053, 10.371, 11.993], [1.375, 7.183, 13.776], [4.575, 4.119, 11.139], [3.501, 9.268, 16.953], [6.34, 6.134, 11.13], [1.432, 3.928, 11.729], [2.311, 7.557, 12.494], [0.222, 10.294, 13.414], [10.446, 3.832, 24.381], [3.512, 9.491, 19.068], [10.282, 9.244, 17.178], [10.444, 10.523, 22.856], [5.195, 9.404, 22.569], [6.956, 5.53, 20.652], [5.231, 6.725, 20.193], [5.194, 6.682, 22.37], [5.195, 4.153, 22.56], [6.943, 3.833, 24.379], [3.903, 2.97, 17.295], [8.694, 9.408, 22.563], [5.256, 1.693, 20.272], [6.945, 5.271, 22.85], [10.447, 6.639, 24.321], [10.442, 1.389, 24.333], [1.557, 5.481, 19.084], [1.694, 9.403, 22.564], [8.727, 5.971, 18.504], [3.534, 5.507, 20.664], [1.694, 7.93, 23.953], [3.367, 0.274, 20.713], [2.436, 7.35, 16.769], [8.696, 4.158, 22.567], [2.236, 0.804, 15.13], [7.018, 1.065, 16.095], [5.172, 5.308, 18.619], [6.83, 9.607, 19.155], [5.202, 1.432, 22.372], [8.695, 6.685, 22.367], [3.442, 9.079, 24.383], [9.151, 3.606, 17.559], [10.253, 5.455, 20.752], [10.135, 1.12, 16.03], [2.356, 1.902, 16.878], [1.695, 2.684, 23.958], [8.692, 6.806, 20.355], [5.194, 7.932, 23.956], [10.275, 2.755, 20.226], [10.306, 7.985, 20.051], [10.447, 5.269, 22.85], [3.445, 6.636, 24.325], [1.699, 6.68, 22.367], [10.443, 9.08, 24.38], [3.445, 10.517, 22.855], [8.593, 10.493, 16.712], [6.944, 6.639, 24.324], [6.945, 9.081, 24.382], [8.696, 1.437, 22.372], [3.274, 4.368, 18.865], [1.697, 4.151, 22.563], [6.626, 4.462, 16.516], [3.446, 3.83, 24.38], [3.446, 5.269, 22.85], [8.694, 7.935, 23.952], [5.196, 2.685, 23.954], [3.447, 1.388, 24.324], [1.592, 1.645, 20.23], [1.691, 1.43, 22.375], [5.194, 0.299, 18.779], [5.203, 8.235, 18.674], [6.945, 10.523, 22.857], [10.399, 4.263, 18.974], [0.188, 0.234, 20.656], [3.487, 8.015, 20.522], [8.695, 2.685, 23.958], [7.095, 8.068, 20.348], [3.517, 2.771, 20.145], [6.949, 1.39, 24.332], [1.518, 3.055, 18.435], [4.551, 7.064, 15.934], [1.653, 7.008, 20.309], [10.316, 7.272, 13.4], [8.929, 3.734, 14.043], [1.853, 1.011, 13.138], [5.348, 8.716, 16.492], [0.578, 6.66, 16.641], [0.237, 9.627, 19.027], [8.664, 1.518, 20.337], [3.849, 4.183, 14.628], [0.694, 9.967, 15.386], [1.974, 0.52, 18.475], [6.886, 0.35, 20.776], [2.984, 5.46, 17.097], [1.931, 8.185, 18.603], [7.177, 4.357, 18.398], [7.379, 8.847, 17.262], [1.892, 8.243, 14.893], [5.208, 3.662, 13.261], [4.77, 5.082, 16.299], [8.557, 6.476, 15.299], [8.54, 0.249, 18.695], [4.416, 9.132, 13.237], [8.784, 0.038, 11.494], [5.642, 9.898, 14.686], [8.036, 0.535, 13.867], [7.647, 4.833, 14.971], [9.892, 3.036, 15.814], [9.363, 7.353, 16.971]]}, "run_times": ["melt and quench of 2 cells with the learned potential PET-MAD, 64 runs (171 atoms): 2,186 to 6,576 s each on 4 vCPUs (AMD EPYC, Intel Xeon).", "r²SCAN relaxation, 127 runs (171 atoms): 106 to 808 s each on 16 vCPUs (AMD EPYC, Intel Xeon).", "HSE06 single point, 4 runs (171 atoms): 643 to 748 s each on 16 vCPUs (AMD EPYC)."]}